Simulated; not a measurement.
{"formula": "GdAtCl2", "space_group": "C2/m", "property": "refractive index and optical absorption", "method": {"name": "r²SCAN+rVV10 by independent particles, moved to HSE06's gap, without excitons, local fields, phonons or spin–orbit coupling", "program": "dft", "known_error": "We have no test on magnets, and in our tests on 54 other crystals with direct gaps over 1.2 eV, it missed the refractive index measured below the gap by 3% on average."}, "notes": ["In a magnet one shift for all transitions is crude, and those within an ion's own shell, which colour many such crystals, are missing. Local fields would lower the index and the absorption most for light polarised perpendicular to its layers. In our tests on four layered semiconductors, that index less the one within the layers was 0.2 to 0.6 too high, so a large birefringence may be half the real one, and a small one many times too small or of the wrong sign. If p, d or f levels of At form a band edge, spin–orbit coupling mixes them, which can brighten a weak or forbidden transition, though not one that parity forbids. r²SCAN+rVV10 misplaces the f levels of Gd, so the transitions from or to them are unreliable.", "Spin–orbit coupling, which is left out, narrows the band gap by an estimated 0.68 eV, and may move the onsets by as much. A solar cell's efficiency could be far from this one.", "The onsets rest on HSE06's gap, which is too narrow in such halides, and leave out excitons, which lower a real edge and so take back part of that error. In our tests on five, that gap lay from 1.5 eV under the measured edge of absorption to 0.3 above it.", "Coordinates of k are in the reciprocal axes of the conventional cell.", "The remaining notes are on the crystal's structure and ground state.", "Nearly all the compounds of At from which the hull is built are copies of like elements' compounds, so a missing competing phase is likelier than usual.", "Spin–orbit coupling, left out unless a result names it, is strong in At. In our r²SCAN tests it raised four astatides' formation energies by 0.2 eV per At atom, lowered KAtF₄'s by as much, and narrowed the astatides' gaps by up to 0.9 eV.", "The gap of a halide in r²SCAN+rVV10 is typically 25 to 35% too narrow, by our tests.", "With spin–orbit coupling a gap in r²SCAN+rVV10 is usually too narrow, so it needn't be nearer the real one than the gap without.", "r²SCAN+rVV10 can choose the wrong magnetic order, or give one to a crystal that really has none."], "structure": {"cell": {"a": 6.794, "b": 13.271, "c": 6.473, "beta": 99.32}, "sites": [["Gd", "4g", 0, 0.1681, 0], ["At", "4i", 0.2291, 0, 0.2842], ["Cl", "8j", 0.2853, 0.1916, 0.7649]], "relaxed_in": "r²SCAN+rVV10", "starting_structure": "a guess, made by putting other elements into another crystal's structure, with its cell estimated from like compounds, by learned potentials and a fit to DFT's volumes"}, "values": {"refractive_index_at_long_wavelengths": 1.88, "electronic_permittivity": 3.55, "refractive_index_at_589_nm": 1.93, "refractive_index_at_589_nm_by_polarisation": {"at 38° from c": 1.84, "at 48° from a": 1.97, "along b": 1.97}, "birefringence_at_long_wavelengths": 0.113, "birefringence_at_589_nm": 0.132, "abbe_number": 26, "onset_of_direct_absorption_at_1_per_μm_eV": 4.12, "onset_above_band_gap_eV": 0.28, "onset_of_direct_absorption_at_10_per_μm_eV": 5.03, "direct_absorption_at_589_nm_per_μm": 0, "efficiency_of_an_ideal_solar_cell_0.5_μm_thick_by_direct_absorption_percent": 0.0}, "ground_state": {"method": "r²SCAN+rVV10", "program": "dft", "energy_above_hull_meV_per_atom": 49, "magnetic_order": "antiferromagnetic"}, "notes_on_the_results": {"notes": ["Every transition is moved up by 1.41 eV, which makes the least direct gap 4.08 eV, as in HSE06. The band gap in HSE06 is 3.84 eV, and without phonons nothing is absorbed between the two.", "The transition across r²SCAN+rVV10's least direct gap, at a point near k = (0.61, 0, −0.46), is weak: its Kane energy 2|p|²/m is 0.01 eV, as a mean over polarisations. The first transition at that point whose mean Kane energy is 1 eV or more lies 3.05 eV higher.", "The polarisations' onsets lie close together: their spread, from where one reaches 1 per μm to where all do, is 0.07 eV.", "Up to 11 eV, the mean ε₂, smoothed by 0.1 eV, has peaks of 2.9 at 6.0 eV and 4.9 at 8.4 eV."]}, "run_times": {"this_property": ["HSE06 single point with band energies (8 atoms, 24 k-points, bands at 3 k-points, spin-polarised): 1.7 min on 16 vCPUs (Intel Xeon).", "r²SCAN+rVV10 single point with independent-particle optics, 2 runs (8 atoms, 135 k-points, spin-polarised): 89 s (1 k-point for the optics, 44 empty bands) and 13 min (74 empty bands, k·p interpolation between the k-points) on 16 vCPUs (Intel Xeon).", "Together these used 4.3 vCPU-hours."]}}